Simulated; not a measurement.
{"formula": "CePd2Al2", "space_group": "P4/nmm", "property": "relaxed structure and formation energy", "method": {"name": "r²SCAN", "program": "dft", "known_error": "On alloys and other crystals with few anions or none in our tests, it missed measured formation enthalpies by 0.05 eV per atom and volumes by 1.5% on average."}, "notes": ["A learned potential took the relaxation's first steps, and DFT finished it. No distortion of lower symmetry was looked for, except any that an order of spins or orbitals brings, so the crystal may be unstable against one.", "The hull is built from a list of measured and predicted phases of these elements, in the same method. Most of those were relaxed by a learned potential and then loosely by DFT, which in a few left the potential's cell as it was.", "In our tests the cohesive energies of 22 transition metals missed by 0.4 eV per atom on average, and a compound carries its elements' errors in proportion.", "The states at the Fermi level are averaged over about 0.1 eV.", "A label such as Pd1 counts that element's sites, in the structure's order.", "The formation energy is relative to fcc Ce, fcc Pd (ferromagnetic in r²SCAN, unlike the real metal; the moments lower it by about 10 meV per atom) and fcc Al.", "Our list of phases has no other structure of this formula, so none was compared.", "r²SCAN leaves the 4f electron of trivalent Ce at the Fermi level, which can make an insulator a metal. A partly filled 4f shell has several states in r²SCAN, and a calculation can end in one that is up to 0.1 eV per atom above the lowest.", "r²SCAN can give a metal moments that are too large, or that the real one lacks, and can choose the wrong order.", "The moment on Ce is the spin alone, without the orbital moment, which opposes the spin and is usually larger."], "caution": "Some of these results are doubtful; see the notes after them.", "structure": {"origin_choice": 2, "cell": {"a": 4.372, "c": 10.081}, "sites": [["Ce", "2c", 0.25, 0.25, 0.249], ["Pd", "2a", 0.75, 0.25, 0], ["Pd", "2c", 0.25, 0.25, 0.6305], ["Al", "2b", 0.75, 0.25, 0.5], ["Al", "2c", 0.25, 0.25, 0.877]], "relaxed_in": "r²SCAN", "before_relaxation": {"source": "a measured one from the Crystallography Open Database", "space_group": "P4/nmm", "origin_choice": 2, "cell": {"a": 4.397, "c": 9.871}, "sites": [["Ce", "2c", 0.25, 0.25, 0.2456], ["Pd", "2a", 0.75, 0.25, 0], ["Pd", "2c", 0.25, 0.25, 0.6282], ["Al", "2b", 0.75, 0.25, 0.5], ["Al", "2c", 0.25, 0.25, 0.879]]}}, "values": {"formation_energy_eV_per_atom": -0.856, "energy_above_hull_meV_per_atom": 5, "cohesive_energy_eV_per_atom": 4.73, "band_gap_eV": 0.0, "states_at_fermi_level_per_eV_per_atom": 0.73, "unenhanced_sommerfeld_coefficient_mJ_per_K2_per_mol_of_atoms": 1.72, "density_g_per_cm3": 7.01, "volume_Å3_per_atom": 19.27, "magnetic_order": "ferromagnetic", "kind_of_order_is_decided_in_this_method": false, "net_moment_μB_per_formula_unit": 1.27, "dimensions_of_bonding": 3, "is_polar": false, "nearest_neighbours_Å": {"Pd–Al": 2.49, "Ce–Pd": 3.32}, "neighbours": {"Ce": "8 Pd (4 at 3.32 and 4 at 3.33 Å) and 8 Al at 3.34 Å", "Pd1": "4 Al at 2.51 Å, 4 Pd at 3.09 Å and 4 Ce at 3.33 Å [distorted cuboctahedron]", "Pd2": "5 Al (1 at 2.49 and 4 at 2.55 Å) and 4 Ce at 3.32 Å", "Al1": "4 Pd at 2.55 Å, 4 Al at 3.09 Å and 4 Ce at 3.34 Å", "Al2": "5 Pd (1 at 2.49 and 4 at 2.51 Å) and 4 Ce at 3.34 Å"}, "lowest_mixture_of_other_formulas": [{"formula": "CePd2Al3", "space_group": "P6/mmm", "share_of_atoms": 0.343, "formation_energy_eV_per_atom": -0.862, "structure_is_from": "the Materials Project"}, {"formula": "CePd3Al2", "space_group": "Pnma", "share_of_atoms": 0.343, "formation_energy_eV_per_atom": -0.89, "structure_is_from": "OQMD"}, {"formula": "Ce3Pd4Al4", "space_group": "Immm", "share_of_atoms": 0.314, "formation_energy_eV_per_atom": -0.829, "structure_is_by_analogy": true}], "energy_above_that_mixture_meV_per_atom": 5}, "measured": ["Measured at an unlisted temperature: a = 4.397 Å and c = 9.871 Å (Tursina et al., Inorganic Chemistry, 2015; COD 1518872). The relaxed volume is 1.0% larger. In the measured cell, the relaxed fractional coordinates put every atom within 0.04 Å of its measured place.", "Measured: volume 19.09 Å³/atom (293 K, diffraction)."], "notes_on_the_results": {"notes": ["One compound that might be among its lowest competing phases, CePdAl (from the Materials Project, space group Pmmn, with 42 atoms in its primitive cell), went uncalculated, so the energy above the hull may be too low.", "The relaxed crystal is itself among the listed phases, one from the Materials Project, and the Materials Project or the COD lists a sample in its space group.", "The magnetic order is undecided, since the lowest states are too close to rank with confidence."]}, "run_times": {"relaxation_and_ground_state": ["r²SCAN single point, 4 runs (10 atoms): from 34 s (64 k-points, spin-polarised) to 2.1 min (256 k-points, spin-polarised, light settings) on 4 vCPUs (AMD EPYC), summing to 4.2 min.", "r²SCAN single point, 9 runs (spin-polarised): from 43 s (10 atoms, 512 k-points) to 4.8 min (20 atoms, 256 k-points) on 16 vCPUs, summing to 14 min.", "r²SCAN relaxation, 3 runs (spin-polarised): from 70 s (10 atoms, 196 k-points, 6 steps) to 2.4 min (20 atoms, 256 k-points, 6 steps) on 16 vCPUs (AMD EPYC), summing to 5.5 min.", "r²SCAN single point with band energies (10 atoms, 512 k-points, bands at 126 k-points, spin-polarised): 56 s on 16 vCPUs (AMD EPYC).", "Together these used 5.8 vCPU-hours."]}}